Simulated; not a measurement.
{"formula": "Ba2AgSi3", "space_group": "Fddd", "property": "point defect", "of": {"defect": "Ge on Si's site", "site": ["Si", "32h", 0.114, 0.2953, 0.878]}, "method": {"name": "HSE06 supercell at one k-point, with the atoms held where r²SCAN left them after a search in PBEsol, and corrected for its size", "program": "VASP 6.6.1, with our DFT code for the band gap and the permittivities, and pydefect 0.10.1 for the correction", "known_error": "This sort of defect wasn't checked systematically, but donors' levels deeper than 0.1 eV were 0.3 eV from measured ones on average, and anion vacancies' 0.5 eV; those tests had no host whose gap r²SCAN closes."}, "notes": ["VASP then ran HSE06 on one of the defect's structures and on the perfect cell, with the atoms held. Those are the states that were stable in r²SCAN or might become so, and the hybrid hasn't tested any other charge. The valence-band top is the perfect cell's highest level, moved by r²SCAN's step from its k-point to the true top, and the gap of 0.2 eV is HSE06's by our DFT code.", "An electron that might trap itself beside it wasn't sought. Only the nearest neighbours are listed, so longer bonds may be left out.", "The remaining notes are on the crystal's structure and ground state.", "In an intermetallic compound, boride, carbide or silicide of a transition metal, the gap in r²SCAN can be too wide as well as too narrow."], "caution": "Some of these results are doubtful; see the notes after them.", "structure": {"origin_choice": 2, "cell": {"a": 8.615, "b": 14.934, "c": 19.893}, "sites": [["Ba", "16g", 0.125, 0.125, 0.0006], ["Ba", "16g", 0.125, 0.125, 0.5004], ["Ag", "16f", 0.125, 0.292, 0.125], ["Si", "16f", 0.125, 0.4653, 0.125], ["Si", "32h", 0.114, 0.2953, 0.878]], "relaxed_in": "r²SCAN", "starting_structure": "a measured one from the Crystallography Open Database"}, "values": {"host_band_gap_eV": 0.17, "stable_charges": [0], "transition_levels": []}, "ground_state": {"method": "r²SCAN", "program": "our DFT code", "energy_above_hull_meV_per_atom": 0, "magnetic_order": "none"}, "notes_on_the_results": {"notes": ["Charges from +2 to −2 were calculated, in a supercell of 72 atoms whose images lie 12.4 Å apart. There, at one mean-value k-point, away from Γ, VASP relaxed 16 defect structures with PBEsol, and then, with r²SCAN, the best at each charge that the defect held. A relaxation stops, often at its first step in the second functional, once it is predicted to gain under 4 meV more in the first or 8 meV in the second, and that gain is counted. One that runs out of steps may have up to 50 meV left. The size correction (after Kumagai and Oba) uses a static permittivity of 27 to 41 by axis, from our DFT code's perturbation theory with r²SCAN. That functional gives this crystal a direct gap of only 0.11 eV, so the permittivity is a rough one, from a coarse k-mesh that avoids the points of high symmetry. Of two sites it is on the one that is lowest at a charge of 0, by 0.01 eV in PBEsol. Its other charges were started only there, and on another site its levels may differ.", "The defect is neutral at every Fermi level, with no level found in the gap. No positive state was found to be stable in the gap. No negative state was found to be stable in the gap.", "Counting from the valence-band top, the study from r²SCAN's energies, in the same gap, has no level in the gap.", "At a charge of 0, it has 2 Si at 2.44 Å and 1 Ag at 2.66 Å, where Si had 2 Si at 2.38 Å and 1 Ag at 2.60 Å.", "The remaining notes are on the crystal's structure and ground state.", "Learned potentials relaxed some other structures of this formula and put them higher, and DFT didn't calculate them, so one may still be lower."]}, "run_times": {"this_property": ["Our DFT code, r²SCAN single point (24 atoms, 3×3×3 k-mesh): 19 s on 4 vCPUs (AMD EPYC).", "Our DFT code, HSE06 single point with band energies, 3 runs (24 atoms, 45 k-points): from 5.8 min (bands at 2 k-points) to 7.0 min (bands at 4 k-points) on 32 vCPUs (AMD EPYC), summing to 19 min.", "Our DFT code, r²SCAN single point with band energies (24 atoms, 45 k-points, bands at 4 k-points): 13 s on 16 vCPUs (AMD EPYC).", "Our DFT code, r²SCAN DFPT permittivity and Born charges with their ground state (24 atoms, 3×3×3 k-mesh): 11 min on 16 vCPUs (AMD EPYC).", "Our DFT code, r²SCAN DFPT Γ-point phonons with their ground state (24 atoms, 3×3×3 k-mesh): 77 min on 16 vCPUs (AMD EPYC).", "pydefect, finite-size charge corrections, 12 runs: 2 to 4 s each on 4 vCPUs, summing to 36 s.", "Its runs, timed or not, include those on the perfect crystal, and the semilocal search for the defect's structures."]}}